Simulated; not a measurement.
{"subject": "Diffusion of the O vacancy, at charge 0, along the (111) twin boundary of HfO2 (monoclinic)", "series": ["Vacancies, alone or with a guest, diffusing along the (111) twin boundary of HfO2 (monoclinic), in which the moving element or its charge changes", "Diffusion of the O vacancy, at charge 0, along grain boundaries of HfO2 (monoclinic), in which the boundary changes"], "method": "Plane-wave PAW r²SCAN, at a cutoff of 540 eV, with no spin–orbit coupling, zero-point energy, tunnelling or entropy. The periodic cell has 396 sites and one defect, 12.4 Å from its images. Its size is fixed, as are the atoms at its second boundary, 16.5 Å away on one side and 14.7 Å on the other side. The perfect crystal's cell has 240 sites, and meshes that are about as dense. A learned potential proposed the defect's forms and the hops between them, some of several atoms at once, within about 4.5 Å of the boundary. An optimiser of ours then relaxed on r²SCAN's forces the forms that might be lowest, and the forms and saddles of the lowest routes, aiming at 0.03 eV/Å, on 2 k-points and with a Gaussian smearing of 0.01 eV. Those runs had no spin. For some lesser hop it found only a path that stays under the route's top, and no saddle. Hops in which atoms pass from site to site in a ring round the cell were left out. Each relaxed hop was traced from end to end, in steps that move no atom by more than about 0.7 Å, so a short one may have no points but its ends and its top. No frequencies were calculated. Each energy is a single point on 2 k-points, with a search for lower electronic states, extrapolated from a smearing of 0.01 eV. In the hybrids that search is the program's lighter one. The other methods are such single points on r²SCAN's deciding structures, on 2 k-points, scaled to their own volume of HfO2: HSE06 (510 eV, lengths × 1), DD-PBE0 (510 eV, lengths × 1.001) and PBEsol (510 eV, lengths × 0.9974). Lengths, charges and moments are r²SCAN's. DD-PBE0 is a dielectric-dependent hybrid, whose share of exact exchange, 0.22, is one over r²SCAN's electronic permittivity of the host. Levels are means over the k-points, counted from the perfect crystal's valence edge. One with little share near the defect is the host's. A route is a chain of hops that carries the defect on without end, at least partly along the named direction, and its migration barrier is its highest point over that defect's lowest form. Of the host's atoms only O was sent from site to site, so forms and routes with antisites weren't sought, though any that turned up count. They could raise or lower the barrier. The clean boundary has the crystal's composition, and a strongly bound defect may mean that a real one doesn't. Each migration barrier counts from the lowest state in its own cell, so where the boundary binds the mover it can have a higher one than the crystal and still carry more.", "known_errors": "In random cases with a gap, a second search, twice as hard and on another potential, changed the easiest direction's value by 0.14 eV on average (10% of the mean value), and by over 0.1 eV in 2 of 12, and the other direction's by 0.05 eV on average (3% of the mean value), and by over 0.1 eV in 1 of 10. In tests, mostly of metals' grain boundaries, a new search in a cell of about twice the area changed the easiest direction's value by 0.15 eV on average (8% of the mean value), and by over 0.1 eV in 7 of 12, and the other direction's by 0.13 eV on average (6% of the mean value), and by over 0.1 eV in 3 of 11. One ordered boundary or interface at 0 K isn't a real one, which is more disordered and has many routes.", "lab_check": "This sort missed its lab check, of migration barriers in oxides. The mean error of r²SCAN was 2.69 eV for 6 measured activation energies, none in HfO₂ (75% of their size, with all of ours too low). Differences between movers in one oxide were off by 2.33 eV, or 166% of their measured size. A measured one can include the cost of forming the defect, which a migration barrier doesn't.", "clean_boundary": {"method": "r²SCAN", "crystal": "monoclinic", "disorientation_deg": 114.03, "energy_J_m2": 1.051, "excess_volume_A": 0.11, "work_of_separation_J_m2": 1.89, "roomiest_hole_radius_A": 2.18, "roomiest_hole_radius_in_the_bulk_A": 2.03, "repeat_in_coincidence_cells": 1, "found_by": "A search of 1,242 trials on interatomic potentials, ranked by the learned PET-MAD, varied the grains' slide, the boundary's number of atoms and its repeat, at the crystal's composition. r²SCAN relaxed the lowest candidates, and this is the lowest of those that ended soundly, or the simplest that ties with it.", "electron's_potential_in_the_upper_grain_over_the_lower_eV": -0.22}, "gap_of_the_perfect_crystal_eV": {"r²SCAN": 4.59, "HSE06": 5.68, "DD-PBE0": 6.15, "PBEsol": 4.0}, "doubts": ["Some of these results are doubtful; see the notes after them."], "in_the_perfect_crystal": [{"defect": "the O vacancy", "searched": {"PET-MAD": {"starts": 10, "forms": 2, "paths": 21}, "r²SCAN": {"forms": 2, "paths": 1, "further_tops_looked_at": 2}}, "forms": [{"form": "A", "emptiest_O_site_before_it_was_emptied": {"neighbours_A": {"Hf": [2.14, 2.16, 2.24, 2.25]}, "next_atom_beyond_those_A": 2.53, "Voronoi_volume_A3": 12.2}, "nearest_atom_to_that_site_now_A": 2.13, "levels": {"r²SCAN": {"highest_filled": {"eV": 2.48, "share_near_the_defect": 0.87}, "lowest_empty": {"eV": 4.56, "share_near_the_defect": 0.3}}, "HSE06": {"highest_filled": {"eV": 2.89, "share_near_the_defect": 0.88}, "lowest_empty": {"eV": 5.64, "share_near_the_defect": 0.34}}}, "over_the_lowest_form_eV": {"r²SCAN": 0.0}}, {"form": "B", "emptiest_O_site_before_it_was_emptied": {"neighbours_A": {"Hf": [2.04, 2.05, 2.14]}, "next_atom_beyond_those_A": 2.53, "Voronoi_volume_A3": 13.2}, "nearest_atom_to_that_site_now_A": 1.97, "levels": {"r²SCAN": {"highest_filled": {"eV": 3.01, "share_near_the_defect": 0.87}, "lowest_empty": {"eV": 4.75, "share_near_the_defect": 0.04}}}, "over_the_lowest_form_eV": {"r²SCAN": 0.08}}], "main_hops": [{"hop": 1, "between_forms": ["B", "B"], "atoms_that_move_A": [["O", 2.69]], "O_at_the_top": {"neighbours_A": {"Hf": [1.97, 2.22, 2.34]}, "next_atom_beyond_those_A": 2.64, "Voronoi_volume_A3": 14.1, "Bader_charge_e": -1.49, "moment_muB": 0.01}, "levels": {"r²SCAN": {"highest_filled": {"eV": 3.35, "share_near_the_defect": 0.87}, "lowest_empty": {"eV": 4.5, "share_near_the_defect": 0.75}}, "HSE06": {"highest_filled": {"eV": 3.92, "share_near_the_defect": 0.88}, "lowest_empty": {"eV": 5.53, "share_near_the_defect": 0.77}}}, "top_over_its_two_ends_eV": {"r²SCAN": [1.87, 1.87]}, "top_over_the_lowest_form_eV": {"r²SCAN": 1.95}}], "lowest_route_in_any_direction": {"hops_in_a_repeat": 2, "repeat_A": 5.29, "highest_hop": 1, "migration_barrier_eV": {"r²SCAN": 1.95, "HSE06": 2.09, "DD-PBE0": 2.08, "PBEsol": 1.78}}}], "at_the_boundary": [{"defect": "the O vacancy", "searched": {"PET-MAD": {"starts": 56, "forms": 21, "paths": 140}, "r²SCAN": {"forms": 16, "paths": 14, "further_tops_looked_at": 22}}, "forms": [{"form": "A", "emptiest_O_site_before_it_was_emptied": {"height_A": 2.17, "neighbours_A": {"Hf": [2.1, 2.11, 2.18, 2.35], "O": [2.42, 2.56, 2.57, 2.59]}, "next_atom_beyond_those_A": 2.82, "Voronoi_volume_A3": 11.8}, "nearest_atom_to_that_site_now_A": 2.06, "levels": {"r²SCAN": {"highest_filled": {"eV": 2.69, "share_near_the_defect": 0.88}, "lowest_empty": {"eV": 4.54, "share_near_the_defect": 0.62}}, "HSE06": {"highest_filled": {"eV": 3.15, "share_near_the_defect": 0.89}, "lowest_empty": {"eV": 5.63, "share_near_the_defect": 0.64}}}, "over_the_lowest_form_eV": {"r²SCAN": 0.0}}, {"form": "B", "emptiest_O_site_before_it_was_emptied": {"height_A": 0.26, "neighbours_A": {"Hf": [2.14, 2.14, 2.28, 2.33], "O": [2.45, 2.56, 2.56, 2.64, 2.67]}, "next_atom_beyond_those_A": 2.72, "Voronoi_volume_A3": 11.2}, "nearest_atom_to_that_site_now_A": 2.09, "levels": {"r²SCAN": {"highest_filled": {"eV": 2.91, "share_near_the_defect": 0.87}, "lowest_empty": {"eV": 4.59, "share_near_the_defect": 0.47}}, "HSE06": {"highest_filled": {"eV": 3.37, "share_near_the_defect": 0.88}, "lowest_empty": {"eV": 5.66, "share_near_the_defect": 0.54}}}, "over_the_lowest_form_eV": {"r²SCAN": 0.02}}, {"form": "C", "emptiest_O_site_before_it_was_emptied": {"height_A": 0.87, "neighbours_A": {"Hf": [2.14, 2.15, 2.2, 2.22]}, "next_atom_beyond_those_A": 2.51, "Voronoi_volume_A3": 11.6}, "nearest_atom_to_that_site_now_A": 1.9, "host_atoms_well_off_their_sites": 1, "levels": {"r²SCAN": {"highest_filled": {"eV": 2.86, "share_near_the_defect": 0.86}, "lowest_empty": {"eV": 4.64, "share_near_the_defect": 0.22}}}, "over_the_lowest_form_eV": {"r²SCAN": 0.03}}, {"form": "D", "emptiest_O_site_before_it_was_emptied": {"height_A": 0.13, "neighbours_A": {"Hf": [2.05, 2.06, 2.18]}, "next_atom_beyond_those_A": 2.42, "Voronoi_volume_A3": 12.6}, "nearest_atom_to_that_site_now_A": 2.05, "levels": {"r²SCAN": {"highest_filled": {"eV": 3.16, "share_near_the_defect": 0.87}, "lowest_empty": {"eV": 4.65, "share_near_the_defect": 0.02}}}, "over_the_lowest_form_eV": {"r²SCAN": 0.13}}, {"form": "E", "emptiest_O_site_before_it_was_emptied": {"height_A": 1.74, "neighbours_A": {"Hf": [2.11, 2.22, 2.22, 2.26]}, "next_atom_beyond_those_A": 2.54, "Voronoi_volume_A3": 12.4}, "nearest_atom_to_that_site_now_A": 2.09, "levels": {"r²SCAN": {"highest_filled": {"eV": 2.67, "share_near_the_defect": 0.86}, "lowest_empty": {"eV": 4.63, "share_near_the_defect": 0.31}}}, "over_the_lowest_form_eV": {"r²SCAN": 0.17}}, {"form": "F", "emptiest_O_site_before_it_was_emptied": {"height_A": 1.1, "neighbours_A": {"Hf": [2.08, 2.1, 2.14]}, "next_atom_beyond_those_A": 2.53, "Voronoi_volume_A3": 12.1}, "nearest_atom_to_that_site_now_A": 2.05, "levels": {"r²SCAN": {"highest_filled": {"eV": 3.68, "share_near_the_defect": 0.83}, "lowest_empty": {"eV": 4.65, "share_near_the_defect": 0.01}}}, "over_the_lowest_form_eV": {"r²SCAN": 0.21}}, {"form": "G", "emptiest_O_site_before_it_was_emptied": {"height_A": 2.74, "neighbours_A": {"Hf": [2.09, 2.14, 2.22]}, "next_atom_beyond_those_A": 2.45, "Voronoi_volume_A3": 12.3}, "nearest_atom_to_that_site_now_A": 2.07, "levels": {"r²SCAN": {"highest_filled": {"eV": 2.7, "share_near_the_defect": 0.86}, "lowest_empty": {"eV": 4.59, "share_near_the_defect": 0.31}}}, "over_the_lowest_form_eV": {"r²SCAN": 0.25}}, {"form": "H", "emptiest_O_site_before_it_was_emptied": {"height_A": 2.43, "neighbours_A": {"Hf": [2.04, 2.04, 2.1]}, "next_atom_beyond_those_A": 2.51, "Voronoi_volume_A3": 12.7}, "nearest_atom_to_that_site_now_A": 1.92, "levels": {"r²SCAN": {"highest_filled": {"eV": 2.94, "share_near_the_defect": 0.87}, "lowest_empty": {"eV": 4.62, "share_near_the_defect": 0.16}}}, "over_the_lowest_form_eV": {"r²SCAN": 0.34}}], "main_hops": [{"hop": 1, "between_forms": ["F", "H"], "atoms_that_move_A": [["O", 2.52], ["O", 2.36]], "O_at_the_top": {"height_A": 1.79, "neighbours_A": {"Hf": [2.08, 2.08]}, "next_atom_beyond_those_A": 2.38, "Voronoi_volume_A3": 13.0, "Bader_charge_e": -1.4, "moment_muB": 0.05}, "levels": {"r²SCAN": {"highest_filled": {"eV": 3.9, "share_near_the_defect": 0.85}, "lowest_empty": {"eV": 4.53, "share_near_the_defect": 0.67}}}, "top_over_its_two_ends_eV": {"r²SCAN": [1.49, 1.36]}, "top_over_the_lowest_form_eV": {"r²SCAN": 1.7}}, {"hop": 2, "between_forms": ["D", "H"], "atoms_that_move_A": [["O", 2.53]], "O_at_the_top": {"height_A": 1.36, "neighbours_A": {"Hf": [1.94, 2.12]}, "next_atom_beyond_those_A": 2.62, "Voronoi_volume_A3": 14.7, "Bader_charge_e": -1.38}, "levels": {"r²SCAN": {"highest_filled": {"eV": 3.5, "share_near_the_defect": 0.83}, "lowest_empty": {"eV": 4.52, "share_near_the_defect": 0.72}}}, "top_over_its_two_ends_eV": {"r²SCAN": [2.0, 1.79]}, "top_over_the_lowest_form_eV": {"r²SCAN": 2.13}}, {"hop": 3, "between_forms": ["E", "B"], "atoms_that_move_A": [["O", 2.45]], "O_at_the_top": {"height_A": 0.64, "neighbours_A": {"Hf": [1.95, 1.99, 2.18]}, "next_atom_beyond_those_A": 2.47, "Voronoi_volume_A3": 13.9, "Bader_charge_e": -1.44, "moment_muB": 0.01}, "levels": {"r²SCAN": {"highest_filled": {"eV": 4.0, "share_near_the_defect": 0.82}, "lowest_empty": {"eV": 4.66, "share_near_the_defect": 0.03}}, "HSE06": {"highest_filled": {"eV": 4.63, "share_near_the_defect": 0.84}, "lowest_empty": {"eV": 5.77, "share_near_the_defect": 0.04}}}, "top_over_its_two_ends_eV": {"r²SCAN": [2.02, 2.17]}, "top_over_the_lowest_form_eV": {"r²SCAN": 2.18}}, {"hop": 4, "between_forms": ["D", "B"], "atoms_that_move_A": [["O", 2.53]], "O_at_the_top": {"height_A": 0.02, "neighbours_A": {"Hf": [2.07, 2.14, 2.21]}, "next_atom_beyond_those_A": 2.44, "Voronoi_volume_A3": 12.8, "Bader_charge_e": -1.41, "moment_muB": 0.01}, "levels": {"r²SCAN": {"highest_filled": {"eV": 3.88, "share_near_the_defect": 0.85}, "lowest_empty": {"eV": 4.53, "share_near_the_defect": 0.74}}, "HSE06": {"highest_filled": {"eV": 4.52, "share_near_the_defect": 0.87}, "lowest_empty": {"eV": 5.54, "share_near_the_defect": 0.77}}}, "top_over_its_two_ends_eV": {"r²SCAN": [2.05, 2.17]}, "top_over_the_lowest_form_eV": {"r²SCAN": 2.19}}], "lowest_route_along_[1-10]": {"hops_in_a_repeat": 5, "repeat_A": {"[1-10]": 3.08, "normal to [1-10]": 6.74}, "highest_hop": 4, "migration_barrier_eV": {"r²SCAN": 2.19, "HSE06": 2.3, "DD-PBE0": 2.3, "PBEsol": 2.09}}, "lowest_route_along_the_normal_to_[1-10]": {"hops_in_a_repeat": 5, "repeat_A": {"[1-10]": 3.08, "normal to [1-10]": 6.74}, "highest_hop": 4, "migration_barrier_eV": {"r²SCAN": 2.19, "HSE06": 2.3, "DD-PBE0": 2.3, "PBEsol": 2.09}}}], "result": {"in the perfect crystal": {"migration_barrier_eV": {"r²SCAN": 1.95, "HSE06": 2.09, "DD-PBE0": 2.08, "PBEsol": 1.78}}, "along [1-10]": {"migration_barrier_eV": {"r²SCAN": 2.19, "HSE06": 2.3, "DD-PBE0": 2.3, "PBEsol": 2.09}}, "along the normal to [1-10]": {"migration_barrier_eV": {"r²SCAN": 2.19, "HSE06": 2.3, "DD-PBE0": 2.3, "PBEsol": 2.09}}, "segregation_energy_eV_negative_if_bound": {"r²SCAN": -0.38, "HSE06": -0.37, "DD-PBE0": -0.37, "PBEsol": -0.39}, "easiest_top_over_the_lowest_state_in_the_perfect_crystal_eV": {"r²SCAN": 1.81, "HSE06": 1.93, "DD-PBE0": 1.93, "PBEsol": 1.71}, "easiest_direction_less_the_perfect_crystal_eV": {"r²SCAN": 0.24, "HSE06": 0.21, "DD-PBE0": 0.22, "PBEsol": 0.31}, "agreement": "The methods agree on the sign. In r²SCAN, HSE06, DD-PBE0 and PBEsol the migration barrier is higher along the boundary. They span 0.10 eV, or 32% of the largest.", "with_the_segregation_energy_counted": {"about": "That difference plus the segregation energy is the change in the activation energy of the flux that this defect carries, while it's dilute and in equilibrium with the perfect crystal. A strongly bound one soon fills its sites, and then gains less. Another defect may carry more.", "easiest_direction_less_the_perfect_crystal_eV": {"r²SCAN": -0.15, "HSE06": -0.16, "DD-PBE0": -0.15, "PBEsol": -0.07}, "agreement": "The methods agree on the sign. In r²SCAN, HSE06, DD-PBE0 and PBEsol that flux has a lower activation energy along the boundary. They span 0.09 eV, or 56% of the largest."}, "log10_rates": {"about": "The common logarithm of (kT/h) exp(−E/kT), per second, with that migration barrier as E. The prefactor is assumed, and entropies and correlation are left out, so it may be off by a few powers of ten. It's for a defect that is already there.", "at_400_C": {"easiest direction": {"r²SCAN": -3.2, "HSE06": -4.1, "DD-PBE0": -4.1, "PBEsol": -2.5, "spread": 1.6}, "perfect crystal": {"r²SCAN": -1.5, "HSE06": -2.5, "DD-PBE0": -2.4, "PBEsol": -0.2, "spread": 2.3}}, "at_1000_C": {"easiest direction": {"r²SCAN": 4.8, "HSE06": 4.3, "DD-PBE0": 4.3, "PBEsol": 5.2, "spread": 0.9}, "perfect crystal": {"r²SCAN": 5.7, "HSE06": 5.2, "DD-PBE0": 5.2, "PBEsol": 6.4, "spread": 1.2}}}}, "structures": {"of": "the O vacancy, at the boundary, relaxed in r²SCAN", "cell_A": [[11.4836, 6.7397, 0.0], [-10.3562, 6.7397, 0.0], [0.2605, 3.8348, 31.2499]], "boundary_at_z_A": 15.62, "symbols": "Hf Hf Hf Hf Hf Hf Hf Hf Hf Hf Hf Hf Hf Hf Hf Hf Hf Hf Hf Hf Hf Hf Hf Hf O O O O O O O O O O O O O O O O O O O O O O O O O O O O O O Hf Hf Hf Hf Hf Hf Hf Hf Hf Hf Hf Hf Hf Hf Hf Hf Hf Hf Hf Hf Hf Hf Hf Hf Hf Hf Hf Hf Hf Hf Hf Hf Hf Hf Hf Hf Hf Hf Hf Hf Hf Hf Hf Hf Hf Hf Hf Hf Hf Hf Hf Hf Hf Hf Hf Hf Hf Hf Hf Hf Hf Hf Hf Hf Hf Hf Hf Hf Hf Hf Hf Hf Hf Hf Hf Hf Hf Hf Hf Hf Hf Hf Hf Hf Hf Hf Hf Hf Hf Hf Hf Hf Hf Hf Hf Hf Hf Hf Hf Hf Hf Hf Hf Hf Hf Hf Hf Hf O O O O O O O O O O O O O O O O O O O O O O O O O O O O O O O O O O O O O O O O O O O O O O O O O O O O O O O O O O O O O O O O O O O O O O O O O O O O O O O O O O O O O O O O O O O O O O O O O O O O O O O O O O O O O O O O O O O O O O O O O O O O O O O O O O O O O O O O O O O O O O O O O O O O O O O O O O O O O O O O O O O O O O O O O O O O O O O O O O O O O O O O O O O O O O O O O O O O O O O O O O O O O O O O O O O O O O O O O O O O O O O O O O O O O O O O O", "lowest_form_A": [[3.79, 2.83, 0.18], [-0.14, 2.33, 0.31], [2.02, 6.42, 0.31], [-1.9, 5.86, 0.51], [5.4, 6.16, 28.51], [1.6, 5.6, 28.62], [0.35, 8.75, 28.68], [4.1, 9.41, 28.82], [0.71, 9.57, 0.18], [-3.21, 9.07, 0.31], [-1.05, 13.16, 0.31], [-4.97, 12.6, 0.51], [2.32, 12.9, 28.51], [-1.48, 12.34, 28.62], [-2.73, 15.49, 28.68], [1.02, 16.15, 28.82], [7.99, 9.57, 0.18], [4.07, 9.07, 0.31], [6.23, 13.16, 0.31], [2.31, 12.6, 0.51], [9.6, 12.9, 28.51], [5.8, 12.34, 28.62], [4.55, 15.49, 28.68], [8.3, 16.15, 28.82], [-1.6, 3.82, 0.24], [0.1, 6.03, 0.84], [3.37, 4.89, 0.87], [-1.16, 10.01, 29.4], [-0.01, 6.81, 29.51], [4.21, 7.61, 29.58], [2.08, 9.32, 29.64], [4.9, 5.2, 30.26], [2.14, 6.07, 30.63], [7.23, 4.02, 30.65], [-4.68, 10.56, 0.24], [-2.97, 12.77, 0.84], [0.3, 11.63, 0.87], [-4.24, 16.74, 29.4], [-3.08, 13.55, 29.51], [1.14, 14.35, 29.58], [-1.0, 16.06, 29.64], [1.83, 11.94, 30.26], [-0.93, 12.81, 30.63], [4.15, 10.76, 30.65], [2.6, 10.56, 0.24], [4.31, 12.77, 0.84], [7.58, 11.63, 0.87], [3.04, 16.74, 29.4], [4.2, 13.55, 29.51], [8.42, 14.35, 29.58], [6.28, 16.06, 29.64], [9.11, 11.94, 30.26], [6.35, 12.81, 30.63], [11.43, 10.76, 30.65], [0.15, 5.14, 2.98], [3.52, 4.64, 3.08], [1.38, 1.93, 3.22], [4.77, 1.45, 3.32], [3.73, 7.43, 5.82], [-0.15, 6.93, 5.9], [4.96, 4.25, 6.04], [1.08, 3.75, 6.13], [3.12, 2.98, 8.64], [6.53, 2.49, 8.72], [1.28, 6.55, 8.87], [4.68, 6.04, 8.96], [-0.57, 5.29, 11.44], [2.83, 4.81, 11.54], [0.68, 2.1, 11.68], [4.05, 1.61, 11.78], [3.02, 7.62, 14.26], [-0.89, 7.07, 14.44], [4.37, 4.44, 14.44], [0.42, 3.92, 14.59], [4.61, 7.89, 17.17], [1.05, 8.56, 17.33], [2.87, 4.97, 17.37], [6.34, 4.41, 17.48], [0.9, 5.77, 20.01], [4.74, 6.21, 20.1], [-0.38, 8.95, 20.26], [6.58, 2.67, 20.35], [4.54, 3.45, 22.86], [1.14, 3.95, 22.93], [3.33, 6.63, 23.08], [-0.08, 7.12, 23.15], [5.17, 7.91, 25.66], [1.77, 8.37, 25.75], [-0.27, 4.36, 25.9], [3.57, 4.81, 26.0], [-2.93, 11.88, 2.98], [0.45, 11.38, 3.08], [-1.7, 8.67, 3.22], [1.7, 8.19, 3.32], [0.66, 14.17, 5.81], [-3.22, 13.67, 5.9], [1.88, 10.99, 6.04], [-1.99, 10.49, 6.13], [0.04, 9.72, 8.64], [3.45, 9.23, 8.73], [-1.8, 13.29, 8.87], [1.6, 12.78, 8.95], [-3.64, 12.02, 11.47], [-0.24, 11.55, 11.55], [-2.4, 8.84, 11.67], [0.97, 8.35, 11.78], [-0.05, 14.36, 14.26], [-3.97, 13.77, 14.39], [1.27, 11.16, 14.46], [-2.61, 10.67, 14.57], [1.49, 14.65, 17.2], [-2.04, 15.29, 17.32], [-0.2, 11.71, 17.4], [3.27, 11.16, 17.5], [-2.19, 12.51, 20.0], [1.66, 12.96, 20.11], [-3.46, 15.68, 20.26], [3.5, 9.41, 20.35], [1.46, 10.19, 22.86], [-1.94, 10.69, 22.93], [0.25, 13.37, 23.08], [-3.15, 13.86, 23.15], [2.09, 14.65, 25.66], [-1.31, 15.11, 25.75], [-3.35, 11.1, 25.9], [0.5, 11.55, 26.0], [4.35, 11.88, 2.98], [7.73, 11.38, 3.08], [5.58, 8.67, 3.22], [8.98, 8.19, 3.32], [7.94, 14.17, 5.82], [4.06, 13.67, 5.9], [9.16, 10.98, 6.04], [5.29, 10.49, 6.13], [7.32, 9.72, 8.64], [10.73, 9.23, 8.72], [5.48, 13.28, 8.87], [8.88, 12.78, 8.95], [3.64, 12.03, 11.44], [7.03, 11.54, 11.56], [4.87, 8.83, 11.69], [8.26, 8.33, 11.79], [7.24, 14.38, 14.24], [3.32, 13.81, 14.45], [8.54, 11.16, 14.46], [4.62, 10.65, 14.59], [8.78, 14.64, 17.19], [5.24, 15.3, 17.33], [7.08, 11.7, 17.39], [10.55, 11.16, 17.5], [5.1, 12.51, 20.01], [8.94, 12.96, 20.1], [3.82, 15.69, 20.26], [10.78, 9.41, 20.35], [8.74, 10.19, 22.86], [5.34, 10.68, 22.93], [7.53, 13.37, 23.08], [4.13, 13.86, 23.15], [9.37, 14.65, 25.66], [5.97, 15.11, 25.75], [3.93, 11.1, 25.9], [7.78, 11.55, 26.0], [5.38, 1.52, 1.31], [0.86, 0.89, 1.56], [0.51, 3.42, 1.9], [3.24, 2.65, 2.22], [-1.84, 5.16, 2.5], [2.0, 6.09, 2.64], [2.87, 0.48, 3.66], [6.75, 1.58, 3.87], [1.67, 3.9, 4.08], [4.52, 3.22, 4.32], [3.96, 5.68, 4.8], [-0.45, 4.97, 5.02], [1.75, 7.36, 5.28], [1.44, 1.65, 5.46], [-0.82, 2.8, 6.49], [3.06, 3.83, 6.67], [-2.01, 6.2, 6.9], [0.84, 5.5, 7.15], [3.37, 1.23, 7.62], [3.14, 7.28, 7.86], [1.14, 2.9, 8.1], [5.02, 3.94, 8.27], [2.78, 5.09, 9.31], [-0.62, 6.12, 9.48], [4.65, 1.76, 9.74], [-2.82, 7.79, 9.96], [-0.31, 3.52, 10.44], [2.53, 2.83, 10.68], [4.74, 5.15, 10.92], [1.33, 6.26, 11.1], [-0.88, 7.39, 12.11], [6.05, 1.57, 12.24], [0.96, 4.09, 12.54], [3.7, 3.34, 12.86], [3.34, 5.86, 13.19], [-1.18, 5.22, 13.45], [0.83, 1.85, 13.89], [1.02, 7.45, 13.91], [4.48, 3.74, 16.48], [4.52, 6.54, 15.34], [2.32, 4.52, 15.38], [-0.44, 5.38, 15.75], [-0.68, 8.0, 16.37], [0.26, 2.97, 16.43], [2.56, 7.32, 16.6], [4.81, 5.87, 17.91], [0.94, 4.99, 18.05], [5.96, 2.51, 18.37], [3.04, 3.25, 18.49], [0.6, 7.54, 18.99], [-2.21, 8.16, 19.21], [2.84, 5.89, 19.43], [6.28, 4.78, 19.67], [1.2, 3.65, 20.7], [4.59, 2.62, 20.88], [-0.67, 6.99, 21.11], [3.78, 7.66, 21.36], [4.28, 5.19, 21.82], [1.46, 5.9, 22.07], [6.52, 3.54, 22.31], [-0.44, 9.23, 22.49], [1.82, 8.09, 23.51], [5.22, 7.04, 23.69], [3.0, 4.68, 23.94], [0.18, 5.38, 24.19], [-2.39, 9.65, 24.65], [5.13, 3.59, 24.9], [-0.13, 7.96, 25.13], [3.26, 6.93, 25.31], [5.47, 5.8, 26.32], [1.62, 4.69, 26.58], [3.59, 9.15, 26.8], [0.79, 9.78, 27.02], [1.42, 7.33, 27.52], [-1.5, 8.07, 27.64], [3.52, 5.59, 27.95], [6.93, 4.7, 28.08], [2.31, 8.26, 1.31], [-2.21, 7.63, 1.56], [-2.57, 10.16, 1.9], [0.17, 9.39, 2.22], [-4.92, 11.9, 2.5], [-1.08, 12.83, 2.64], [-0.2, 7.22, 3.66], [3.67, 8.33, 3.87], [-1.41, 10.64, 4.08], [1.44, 9.96, 4.32], [0.88, 12.42, 4.8], [-3.52, 11.71, 5.02], [-1.33, 14.09, 5.28], [-1.64, 8.38, 5.46], [-3.89, 9.54, 6.49], [-0.01, 10.57, 6.67], [-5.08, 12.94, 6.91], [-2.25, 12.24, 7.16], [0.3, 7.97, 7.62], [0.06, 14.02, 7.86], [-1.93, 9.64, 8.09], [1.94, 10.68, 8.27], [-0.31, 11.83, 9.31], [-3.7, 12.87, 9.5], [1.57, 8.51, 9.74], [-5.91, 14.53, 9.97], [-3.39, 10.25, 10.44], [-0.54, 9.58, 10.69], [1.66, 11.89, 10.9], [-1.74, 13.0, 11.11], [-3.96, 14.08, 12.16], [2.96, 8.34, 12.26], [-2.15, 10.84, 12.53], [0.6, 10.07, 12.88], [0.27, 12.59, 13.2], [-4.5, 9.75, 14.41], [-2.24, 8.59, 13.88], [-2.05, 14.19, 13.91], [2.73, 9.66, 14.53], [1.45, 13.3, 15.36], [-0.74, 11.26, 15.39], [-3.55, 12.1, 15.69], [-3.76, 14.7, 16.39], [-2.84, 9.7, 16.41], [1.4, 10.5, 16.5], [-0.52, 14.07, 16.59], [1.74, 12.62, 17.93], [-2.14, 11.75, 18.03], [2.87, 9.25, 18.37], [-0.04, 9.98, 18.49], [-2.46, 14.28, 19.0], [-5.28, 14.9, 19.2], [-0.23, 12.62, 19.43], [3.2, 11.52, 19.69], [-1.87, 10.39, 20.69], [1.51, 9.35, 20.88], [-3.74, 13.72, 21.11], [0.69, 14.4, 21.36], [1.21, 11.93, 21.82], [-1.62, 12.64, 22.06], [3.44, 10.27, 22.32], [-3.51, 15.97, 22.49], [-1.25, 14.82, 23.51], [2.15, 13.78, 23.69], [-0.08, 11.42, 23.94], [-2.9, 12.12, 24.19], [-5.46, 16.39, 24.65], [2.05, 10.33, 24.9], [-3.2, 14.7, 25.13], [0.18, 13.67, 25.31], [2.39, 12.54, 26.32], [-1.46, 11.43, 26.58], [0.52, 15.89, 26.8], [-2.29, 16.52, 27.01], [-1.66, 14.07, 27.52], [-4.57, 14.81, 27.64], [0.45, 12.32, 27.95], [3.86, 11.43, 28.08], [9.59, 8.26, 1.31], [5.07, 7.63, 1.56], [4.71, 10.16, 1.9], [7.45, 9.39, 2.22], [2.36, 11.9, 2.5], [6.2, 12.83, 2.64], [7.07, 7.22, 3.66], [10.95, 8.33, 3.87], [5.87, 10.64, 4.08], [8.72, 9.96, 4.32], [8.16, 12.42, 4.8], [3.76, 11.71, 5.02], [5.95, 14.1, 5.28], [5.64, 8.38, 5.46], [3.39, 9.54, 6.5], [7.27, 10.57, 6.67], [2.2, 12.94, 6.9], [5.04, 12.24, 7.15], [7.58, 7.97, 7.62], [7.34, 14.01, 7.86], [5.34, 9.64, 8.1], [9.22, 10.68, 8.28], [6.97, 11.82, 9.32], [3.58, 12.86, 9.48], [8.86, 8.5, 9.75], [1.38, 14.53, 9.97], [3.89, 10.25, 10.45], [6.74, 9.55, 10.7], [8.94, 11.89, 10.9], [5.54, 12.99, 11.1], [3.34, 14.14, 12.12], [10.25, 8.33, 12.26], [5.17, 10.82, 12.54], [7.9, 10.06, 12.87], [7.53, 12.59, 13.22], [3.03, 11.97, 13.45], [5.02, 8.59, 13.88], [5.23, 14.23, 13.93], [10.01, 9.66, 14.53], [8.72, 13.3, 15.36], [6.53, 11.23, 15.39], [3.77, 12.11, 15.75], [3.51, 14.74, 16.38], [4.46, 9.71, 16.43], [8.68, 10.5, 16.5], [6.76, 14.09, 16.58], [9.01, 12.62, 17.92], [5.15, 11.73, 18.06], [10.17, 9.24, 18.36], [7.24, 9.98, 18.49], [4.81, 14.28, 19.0], [2.0, 14.9, 19.22], [7.05, 12.62, 19.43], [10.48, 11.52, 19.68], [5.41, 10.38, 20.7], [8.79, 9.36, 20.88], [3.54, 13.73, 21.11], [7.98, 14.4, 21.36], [8.49, 11.93, 21.82], [5.67, 12.64, 22.07], [10.72, 10.28, 22.32], [3.77, 15.97, 22.49], [6.03, 14.83, 23.51], [9.43, 13.78, 23.69], [7.2, 11.42, 23.94], [4.38, 12.12, 24.19], [1.82, 16.39, 24.65], [9.33, 10.33, 24.9], [4.08, 14.7, 25.13], [7.46, 13.67, 25.31], [9.67, 12.54, 26.32], [5.82, 11.43, 26.58], [7.8, 15.89, 26.8], [4.99, 16.52, 27.01], [5.62, 14.07, 27.52], [2.71, 14.81, 27.64], [7.73, 12.32, 27.95], [11.14, 11.43, 28.08]], "top_of_the_easiest_route_A": [[3.79, 2.83, 0.18], [-0.14, 2.33, 0.31], [2.02, 6.42, 0.31], [-1.9, 5.86, 0.51], [5.4, 6.16, 28.51], [1.6, 5.6, 28.62], [0.35, 8.75, 28.68], [4.1, 9.41, 28.82], [0.71, 9.57, 0.18], [-3.21, 9.07, 0.31], [-1.05, 13.16, 0.31], [-4.97, 12.6, 0.51], [2.32, 12.9, 28.51], [-1.48, 12.34, 28.62], [-2.73, 15.49, 28.68], [1.02, 16.15, 28.82], [7.99, 9.57, 0.18], [4.07, 9.07, 0.31], [6.23, 13.16, 0.31], [2.31, 12.6, 0.51], [9.6, 12.9, 28.51], [5.8, 12.34, 28.62], [4.55, 15.49, 28.68], [8.3, 16.15, 28.82], [-1.6, 3.82, 0.24], [0.1, 6.03, 0.84], [3.37, 4.89, 0.87], [-1.16, 10.01, 29.4], [-0.01, 6.81, 29.51], [4.21, 7.61, 29.58], [2.08, 9.32, 29.64], [4.9, 5.2, 30.26], [2.14, 6.07, 30.63], [7.23, 4.02, 30.65], [-4.68, 10.56, 0.24], [-2.97, 12.77, 0.84], [0.3, 11.63, 0.87], [-4.24, 16.74, 29.4], [-3.08, 13.55, 29.51], [1.14, 14.35, 29.58], [-1.0, 16.06, 29.64], [1.83, 11.94, 30.26], [-0.93, 12.81, 30.63], [4.15, 10.76, 30.65], [2.6, 10.56, 0.24], [4.31, 12.77, 0.84], [7.58, 11.63, 0.87], [3.04, 16.74, 29.4], [4.2, 13.55, 29.51], [8.42, 14.35, 29.58], [6.28, 16.06, 29.64], [9.11, 11.94, 30.26], [6.35, 12.81, 30.63], [11.43, 10.76, 30.65], [0.16, 5.14, 2.98], [3.53, 4.64, 3.08], [1.39, 1.93, 3.21], [4.78, 1.45, 3.32], [3.75, 7.44, 5.81], [-0.13, 6.93, 5.9], [4.98, 4.26, 6.03], [1.1, 3.76, 6.12], [3.15, 2.98, 8.62], [6.55, 2.5, 8.7], [1.3, 6.55, 8.86], [4.71, 6.05, 8.95], [-0.49, 5.27, 11.45], [2.87, 4.8, 11.53], [0.72, 2.07, 11.65], [4.09, 1.6, 11.78], [3.02, 7.62, 14.24], [-0.95, 7.16, 14.3], [4.36, 4.45, 14.44], [0.49, 3.79, 14.52], [4.58, 7.87, 17.18], [1.09, 8.58, 17.33], [2.82, 4.94, 17.39], [6.36, 4.38, 17.49], [0.84, 5.77, 19.98], [4.71, 6.19, 20.09], [-0.44, 8.95, 20.23], [6.56, 2.66, 20.33], [4.52, 3.44, 22.85], [1.13, 3.95, 22.92], [3.3, 6.62, 23.07], [-0.1, 7.12, 23.14], [5.15, 7.9, 25.66], [1.76, 8.36, 25.75], [-0.28, 4.36, 25.9], [3.56, 4.81, 26.0], [-2.92, 11.88, 2.98], [0.46, 11.38, 3.08], [-1.69, 8.67, 3.21], [1.71, 8.19, 3.32], [0.68, 14.18, 5.81], [-3.2, 13.68, 5.9], [1.9, 10.99, 6.03], [-1.97, 10.5, 6.12], [0.07, 9.73, 8.63], [3.48, 9.24, 8.73], [-1.77, 13.3, 8.86], [1.64, 12.77, 8.95], [-3.61, 12.06, 11.43], [-0.22, 11.55, 11.53], [-2.39, 8.88, 11.64], [1.01, 8.34, 11.78], [-0.04, 14.31, 14.25], [-3.96, 13.8, 14.43], [1.3, 11.15, 14.45], [-2.61, 10.67, 14.61], [1.55, 14.64, 17.18], [-2.05, 15.22, 17.36], [-0.21, 11.72, 17.4], [3.27, 11.16, 17.5], [-2.2, 12.49, 20.03], [1.64, 12.95, 20.11], [-3.49, 15.67, 20.29], [3.47, 9.4, 20.36], [1.44, 10.18, 22.85], [-1.96, 10.68, 22.93], [0.23, 13.36, 23.09], [-3.17, 13.86, 23.16], [2.08, 14.65, 25.66], [-1.32, 15.1, 25.75], [-3.36, 11.1, 25.91], [0.49, 11.54, 26.0], [4.36, 11.88, 2.98], [7.74, 11.38, 3.08], [5.59, 8.68, 3.21], [8.99, 8.19, 3.32], [7.96, 14.18, 5.81], [4.08, 13.67, 5.9], [9.18, 10.99, 6.04], [5.31, 10.5, 6.13], [7.35, 9.74, 8.65], [10.76, 9.23, 8.7], [5.52, 13.29, 8.87], [8.92, 12.79, 8.95], [3.68, 12.04, 11.45], [7.12, 11.59, 11.63], [4.92, 8.86, 11.69], [8.3, 8.37, 11.77], [7.28, 14.47, 14.28], [3.36, 13.78, 14.45], [8.63, 11.09, 14.55], [4.66, 10.64, 14.61], [8.97, 14.44, 16.93], [5.32, 15.27, 17.32], [7.04, 11.66, 17.44], [10.45, 11.08, 17.57], [5.06, 12.5, 20.03], [8.9, 12.99, 20.12], [3.8, 15.68, 20.24], [10.76, 9.39, 20.39], [8.72, 10.19, 22.86], [5.32, 10.68, 22.94], [7.51, 13.36, 23.09], [4.11, 13.87, 23.16], [9.36, 14.65, 25.66], [5.96, 15.11, 25.75], [3.92, 11.1, 25.91], [7.77, 11.55, 26.0], [5.38, 1.52, 1.31], [0.87, 0.9, 1.56], [0.52, 3.42, 1.89], [3.25, 2.66, 2.22], [-1.84, 5.16, 2.5], [2.01, 6.09, 2.64], [2.88, 0.48, 3.66], [6.76, 1.59, 3.86], [1.68, 3.9, 4.08], [4.54, 3.23, 4.32], [3.97, 5.69, 4.8], [-0.43, 4.98, 5.02], [1.77, 7.37, 5.28], [1.45, 1.65, 5.45], [-0.8, 2.8, 6.49], [3.08, 3.83, 6.66], [-1.98, 6.2, 6.9], [0.86, 5.51, 7.14], [3.4, 1.23, 7.62], [3.17, 7.29, 7.86], [1.17, 2.91, 8.09], [5.04, 3.95, 8.26], [2.8, 5.09, 9.3], [-0.58, 6.1, 9.48], [4.69, 1.76, 9.73], [-2.8, 7.8, 9.94], [-0.29, 3.5, 10.43], [2.58, 2.82, 10.66], [4.77, 5.16, 10.88], [1.37, 6.25, 11.1], [-0.87, 7.37, 12.08], [6.07, 1.62, 12.23], [1.04, 4.02, 12.48], [3.73, 3.33, 12.87], [3.34, 5.85, 13.18], [-0.88, 5.19, 13.58], [0.87, 1.84, 13.89], [1.03, 7.48, 13.86], [5.84, 2.98, 14.52], [4.52, 6.55, 15.34], [2.23, 4.57, 15.36], [-0.53, 7.98, 16.22], [0.22, 3.02, 16.46], [4.42, 3.75, 16.45], [2.57, 7.34, 16.58], [4.77, 5.84, 17.91], [0.82, 5.11, 17.92], [5.8, 2.58, 18.4], [2.95, 3.2, 18.43], [0.58, 7.55, 18.98], [-2.27, 8.18, 19.23], [2.8, 5.82, 19.41], [6.28, 4.79, 19.68], [1.18, 3.64, 20.68], [4.56, 2.61, 20.88], [-0.69, 6.99, 21.09], [3.73, 7.64, 21.34], [4.26, 5.18, 21.81], [1.43, 5.9, 22.05], [6.5, 3.52, 22.31], [-0.46, 9.22, 22.49], [1.8, 8.07, 23.51], [5.2, 7.04, 23.69], [2.98, 4.68, 23.94], [0.17, 5.39, 24.19], [-2.4, 9.65, 24.65], [5.12, 3.59, 24.9], [-0.14, 7.96, 25.13], [3.25, 6.92, 25.31], [5.46, 5.79, 26.33], [1.61, 4.69, 26.58], [3.58, 9.15, 26.8], [0.78, 9.77, 27.02], [1.41, 7.33, 27.52], [-1.5, 8.07, 27.64], [3.52, 5.59, 27.95], [6.93, 4.69, 28.09], [2.31, 8.26, 1.31], [-2.2, 7.64, 1.56], [-2.56, 10.16, 1.89], [0.18, 9.4, 2.23], [-4.92, 11.9, 2.5], [-1.07, 12.83, 2.64], [-0.19, 7.22, 3.66], [3.69, 8.33, 3.86], [-1.39, 10.65, 4.08], [1.46, 9.97, 4.32], [0.9, 12.42, 4.8], [-3.51, 11.72, 5.02], [-1.31, 14.1, 5.28], [-1.62, 8.39, 5.45], [-3.87, 9.54, 6.49], [0.01, 10.57, 6.66], [-5.06, 12.95, 6.9], [-2.22, 12.25, 7.15], [0.31, 7.97, 7.62], [0.08, 14.02, 7.85], [-1.91, 9.65, 8.08], [1.97, 10.68, 8.27], [-0.27, 11.84, 9.3], [-3.67, 12.88, 9.47], [1.6, 8.5, 9.74], [-5.86, 14.55, 9.97], [-3.36, 10.29, 10.41], [-0.51, 9.59, 10.67], [1.7, 11.9, 10.9], [-1.7, 13.02, 11.08], [-3.9, 14.16, 12.1], [3.0, 8.35, 12.25], [-2.1, 10.88, 12.53], [0.64, 10.06, 12.86], [0.3, 12.58, 13.19], [-4.26, 11.99, 13.43], [-2.22, 8.68, 13.76], [-2.03, 14.18, 13.92], [2.76, 9.66, 14.53], [1.47, 13.29, 15.36], [-0.74, 11.26, 15.38], [-3.52, 12.1, 15.74], [-3.76, 14.69, 16.38], [-2.8, 9.68, 16.48], [1.41, 10.52, 16.5], [-0.5, 14.04, 16.62], [1.73, 12.63, 17.92], [-2.15, 11.77, 18.04], [2.88, 9.25, 18.37], [-0.06, 9.98, 18.46], [-2.48, 14.26, 19.05], [-5.3, 14.87, 19.21], [-0.24, 12.6, 19.44], [3.18, 11.51, 19.69], [-1.9, 10.4, 20.7], [1.48, 9.36, 20.87], [-3.78, 13.71, 21.13], [0.68, 14.39, 21.37], [1.2, 11.93, 21.83], [-1.63, 12.64, 22.08], [3.42, 10.25, 22.33], [-3.53, 15.96, 22.51], [-1.27, 14.82, 23.52], [2.13, 13.78, 23.7], [-0.1, 11.41, 23.95], [-2.92, 12.12, 24.19], [-5.48, 16.39, 24.66], [2.04, 10.32, 24.9], [-3.22, 14.7, 25.14], [0.17, 13.66, 25.32], [2.38, 12.53, 26.33], [-1.46, 11.43, 26.58], [0.51, 15.89, 26.8], [-2.3, 16.52, 27.02], [-1.66, 14.07, 27.52], [-4.58, 14.81, 27.64], [0.44, 12.32, 27.96], [3.85, 11.43, 28.09], [9.59, 8.26, 1.31], [5.07, 7.64, 1.56], [4.72, 10.16, 1.89], [7.46, 9.4, 2.23], [2.37, 11.9, 2.5], [6.21, 12.83, 2.64], [7.09, 7.23, 3.66], [10.96, 8.33, 3.86], [5.89, 10.65, 4.08], [8.73, 9.97, 4.32], [8.18, 12.43, 4.8], [3.78, 11.72, 5.02], [5.97, 14.1, 5.28], [5.66, 8.39, 5.46], [3.42, 9.54, 6.5], [7.29, 10.59, 6.68], [2.22, 12.94, 6.9], [5.07, 12.25, 7.15], [7.6, 7.99, 7.62], [7.36, 14.02, 7.85], [5.37, 9.66, 8.1], [9.25, 10.69, 8.27], [7.03, 11.85, 9.34], [3.63, 12.86, 9.49], [8.88, 8.52, 9.74], [1.41, 14.53, 9.94], [3.93, 10.26, 10.45], [6.79, 9.63, 10.71], [9.0, 11.92, 10.94], [5.59, 13.0, 11.14], [3.36, 14.12, 12.12], [10.3, 8.31, 12.26], [5.23, 10.85, 12.57], [7.98, 10.09, 12.87], [7.8, 12.66, 13.35], [3.06, 11.95, 13.45], [5.06, 8.59, 13.89], [5.26, 14.2, 13.93], [10.05, 9.6, 14.53], [9.48, 12.72, 15.64], [6.58, 11.21, 15.4], [3.8, 12.11, 15.76], [3.52, 14.74, 16.36], [4.48, 9.7, 16.45], [8.66, 10.39, 16.56], [6.87, 13.98, 16.53], [8.95, 12.56, 18.02], [5.12, 11.73, 18.07], [10.12, 9.23, 18.41], [7.2, 9.93, 18.51], [4.79, 14.26, 18.98], [1.97, 14.89, 19.21], [7.0, 12.58, 19.48], [10.46, 11.5, 19.71], [5.37, 10.37, 20.71], [8.77, 9.35, 20.9], [3.52, 13.73, 21.1], [7.91, 14.4, 21.37], [8.48, 11.94, 21.84], [5.64, 12.63, 22.08], [10.71, 10.26, 22.33], [3.74, 15.97, 22.49], [6.0, 14.82, 23.52], [9.41, 13.79, 23.69], [7.18, 11.41, 23.95], [4.36, 12.12, 24.19], [1.81, 16.39, 24.65], [9.32, 10.33, 24.9], [4.06, 14.7, 25.13], [7.45, 13.67, 25.31], [9.66, 12.54, 26.33], [5.81, 11.43, 26.58], [7.79, 15.89, 26.8], [4.99, 16.52, 27.02], [5.62, 14.07, 27.52], [2.7, 14.81, 27.64], [7.72, 12.32, 27.96], [11.13, 11.43, 28.08]]}, "notes_on_the_results": {"doubts": ["For the O vacancy, at the boundary: the final single point at its highest point along [1-10] is magnetic, which lowers it by 0.12 eV in r²SCAN, and it wasn't relaxed in that state.", "For the O vacancy, at the boundary: the final single point at its highest point along the normal to [1-10] is magnetic, which lowers it by 0.12 eV in r²SCAN, and it wasn't relaxed in that state.", "For the O vacancy, in the perfect crystal: the final single point at its highest point in any direction is magnetic, which lowers it by 0.13 eV in r²SCAN, 0.20 eV in HSE06 and 0.21 eV in DD-PBE0, and it wasn't relaxed in that state."]}, "run_times": ["search for forms and paths on the learned potential PET-MAD, 3 runs (395 atoms): 4 to 4,333 s each on 16 vCPUs (AMD EPYC, AMD EPYC 9755).", "r²SCAN relaxations of forms, paths and saddles in the DFT code, 19 runs (395 atoms): 1,075 to 15,751 s each on 32 vCPUs (AMD EPYC, AMD EPYC 9755, Intel Xeon, Intel Xeon 6975P-C).", "search for forms and paths on the learned potential PET-MAD, 19 runs (239 to 395 atoms): 2 to 7,167 s each on 8 vCPUs (AMD EPYC, AMD EPYC 9755, Intel Xeon).", "r²SCAN relaxations of forms, paths and saddles in the DFT code, 39 runs (395 atoms): 24 to 709 s each on one H100.", "force constants on the learned potential PET-MAD, from which DFT's optimiser starts, 3 runs (395 atoms): 150 to 355 s each on 8 vCPUs (AMD EPYC 9755).", "r²SCAN single point, with a search for lower electronic states, in the DFT code, 17 runs (239 to 396 atoms): 27 to 310 s each on one H100.", "HSE06 stresses of the perfect crystal, for its lattice, in the DFT code (12 atoms): 42 s on 16 vCPUs (AMD EPYC).", "HSE06 single point, with a search for lower electronic states, in the DFT code, 7 runs (239 to 396 atoms): 88 to 909 s each on one H100.", "r²SCAN electronic permittivity of the perfect crystal (12 atoms): 29 s on 16 vCPUs (AMD EPYC).", "DD-PBE0 stresses of the perfect crystal, for its lattice, in the DFT code (12 atoms): 34 s on 16 vCPUs (AMD EPYC).", "DD-PBE0 single point, with a search for lower electronic states, in the DFT code, 7 runs (239 to 396 atoms): 112 to 1,233 s each on one H100.", "PBEsol stresses of the perfect crystal, for its lattice, in the DFT code (12 atoms): 10 s on 16 vCPUs (AMD EPYC).", "PBEsol single point, with a search for lower electronic states, in the DFT code, 7 runs (239 to 396 atoms): 18 to 264 s each on one H100.", "r²SCAN band edges of the perfect crystal (12 atoms): 5 s on 16 vCPUs (AMD EPYC).", "HSE06 band edges of the perfect crystal (12 atoms): 14 s on 16 vCPUs (AMD EPYC).", "DD-PBE0 band edges of the perfect crystal (12 atoms): 16 s on 16 vCPUs (AMD EPYC).", "PBEsol band edges of the perfect crystal (12 atoms): 4 s on 16 vCPUs (AMD EPYC).", "r²SCAN relaxations of forms, paths and saddles in the DFT code, 4 runs (239 atoms): 866 to 2,949 s each on 16 vCPUs (Intel Xeon).", "HSE06 single point, with a search for lower electronic states, in the DFT code (240 atoms): 86 s on one H200.", "DD-PBE0 single point, with a search for lower electronic states, in the DFT code (240 atoms): 99 s on one H200.", "PBEsol single point, with a search for lower electronic states, in the DFT code (240 atoms): 21 s on one H200."]}